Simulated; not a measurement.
{"material": "amorphous Si₀.₈Ge₀.₂O₂ on GaN", "family": "amorphous insulators on GaN and silicon carbide", "design": {"channel": "GaN", "host": "Si", "guest": "Ge", "share": 0.2, "nitrogen": 0}, "what": "one periodic stack of amorphous Si₀.₈Ge₀.₂O₂ and GaN(0001), with two interfaces", "formula": "Ga120Ge8H18N120O89Si32", "method": "Quenched from the melt with the learned potential PET-MAD, and partly relaxed in r²SCAN with the channel's inner planes held. The barriers use this stack's line-up, HSE06 edges for the channel, and dielectric-dependent PBE0 edges for the vibrating glass. The channel is two mirrored halves, whose backs are capped with hydrogen and face each other across a gap.", "check_against_measurements": {"summary": "Barriers for holes were compared with 18 photoemission values from three groups, mostly of simple oxides on GaN. A change of insulator within one group's values was 0.63 eV off, against 1.03 eV for predicting no change, but among the metal oxides alone it was hardly better than predicting no change. Barriers for electrons failed the same check (1.6 eV off, no better than no change), and oxynitrides, the interface's own dipole and the other properties are unchecked.", "properties": {"barrier for holes": {"bar": "missed, with an error in a change of 0.63 eV, where 0.5 was allowed and predicting no change gives 1.03", "least_change_taken_as_resolved": "0.65 eV"}}, "failed": {"barrier for electrons": "an error in a change of 1.63 eV, against a bar of 0.50 and 1.60 for predicting no change"}}, "known_limit": "Against 12 measured cases on GaN and SiC, ten of this method's conduction edges were within about 0.8 eV, as often high as low. MgO's was about 3 eV too low, and that of an oxide of Al and Ti 1.5 eV too high. So a change in the barrier for electrons between insulators was no better than predicting none.", "caveats": ["By our own rule, a cell is partly crystallised if its cations' strongest Bragg peak is over half a perfect crystal's. Glassy ones have 0.15 to 0.4 of it, and some lie between.", "The hybrid's gaps of these glasses can miss those of real films by about 2 eV either way. Silica's is 9.9 eV against a measured 8.9 (Afanas'ev and Stesmans, 2000), and MgO's barriers on GaN are 2.3 eV for holes and 0.1 for electrons, against a measured 1.2 and 2.8 (Supardan and colleagues, 2019)."], "against_photoemission": "This very pair wasn't compared. In the check's SiO₂ on GaN, the barrier for holes is within 0.1 eV of the median of 2 series of measurements (whose values span 1.2 eV). This design may miss by another amount.", "quench_ps": 13.8, "partly_crystallised": false, "strongest_bragg_peak_of_the_cations": 0.215, "barriers_ev": {"electrons": 3.361, "holes": 2.374}, "r2scan_gap_at_one_k_point_ev": 2.413, "largest_force_left_ev_angstrom": 0.096, "structure_from_learned_potential": {"lattice_angstrom": [[9.567, 5.524, 0.0], [-9.567, 5.524, 0.0], [0.0, 0.0, 48.345]], "sites_fractional": [["Ga", 0.995, 0.4947, 0.5798], ["Ga", 0.1661, 0.8256, 0.5787], ["Ga", 0.9947, 0.9912, 0.579], ["Ga", 0.1697, 0.3331, 0.5783], ["Ga", 0.3349, 0.6621, 0.5796], ["Ga", 0.3258, 0.1495, 0.5836], ["Ga", 0.4987, 0.4928, 0.5865], ["Ga", 0.6624, 0.8298, 0.5774], ["Ga", 0.4968, 0.9939, 0.5796], ["Ga", 0.6677, 0.3333, 0.5756], ["Ga", 0.8376, 0.6681, 0.5813], ["Ga", 0.84, 0.1679, 0.5789], ["N", 0.1647, 0.6565, 0.5669], ["N", 0.3334, 0.9946, 0.566], ["N", 0.1649, 0.1605, 0.5683], ["N", 0.341, 0.4971, 0.5674], ["N", 0.4989, 0.831, 0.5649], ["N", 0.4939, 0.3242, 0.5699], ["N", 0.6643, 0.6607, 0.5695], ["N", 0.8299, 0.9981, 0.5655], ["N", 0.6691, 0.1655, 0.5684], ["N", 0.8301, 0.4995, 0.5654], ["N", 0.0007, 0.8298, 0.5659], ["N", 0.0009, 0.332, 0.5659], ["Ga", 0.1668, 0.6653, 0.5266], ["Ga", 0.3333, 0.9999, 0.5265], ["Ga", 0.1668, 0.1654, 0.5272], ["Ga", 0.3357, 0.5004, 0.5272], ["Ga", 0.4995, 0.8331, 0.5257], ["Ga", 0.4971, 0.3324, 0.5277], ["Ga", 0.6658, 0.6643, 0.5278], ["Ga", 0.833, 0.9998, 0.5258], ["Ga", 0.6668, 0.1654, 0.5264], ["Ga", 0.834, 0.5012, 0.5257], ["Ga", 1.0, 0.8326, 0.5263], ["Ga", 0.0003, 0.3337, 0.5261], ["N", 0.0, 0.5, 0.5134], ["N", 0.1667, 0.8333, 0.5134], ["N", 0.0, 0.0, 0.5134], ["N", 0.1667, 0.3333, 0.5134], ["N", 0.3333, 0.6667, 0.5134], ["N", 0.3333, 0.1667, 0.5134], ["N", 0.5, 0.5, 0.5134], ["N", 0.6667, 0.8333, 0.5134], ["N", 0.5, 0.0, 0.5134], ["N", 0.6667, 0.3333, 0.5134], ["N", 0.8333, 0.6667, 0.5134], ["N", 0.8333, 0.1667, 0.5134], ["Ga", 0.0, 0.5, 0.4729], ["Ga", 0.1667, 0.8333, 0.4729], ["Ga", 0.0, 0.0, 0.4729], ["Ga", 0.1667, 0.3333, 0.4729], ["Ga", 0.3333, 0.6667, 0.4729], ["Ga", 0.3333, 0.1667, 0.4729], ["Ga", 0.5, 0.5, 0.4729], ["Ga", 0.6667, 0.8333, 0.4729], ["Ga", 0.5, 0.0, 0.4729], ["Ga", 0.6667, 0.3333, 0.4729], ["Ga", 0.8333, 0.6667, 0.4729], ["Ga", 0.8333, 0.1667, 0.4729], ["N", 0.1667, 0.6667, 0.4597], ["N", 0.3333, 1.0, 0.4597], ["N", 0.1667, 0.1667, 0.4597], ["N", 0.3333, 0.5, 0.4597], ["N", 0.5, 0.8333, 0.4597], ["N", 0.5, 0.3333, 0.4597], ["N", 0.6667, 0.6667, 0.4597], ["N", 0.8333, 1.0, 0.4597], ["N", 0.6667, 0.1667, 0.4597], ["N", 0.8333, 0.5, 0.4597], ["N", 0.0, 0.8333, 0.4597], ["N", 1.0, 0.3333, 0.4597], ["Ga", 0.1667, 0.6667, 0.4192], ["Ga", 0.3333, 1.0, 0.4192], ["Ga", 0.1667, 0.1667, 0.4192], ["Ga", 0.3333, 0.5, 0.4192], ["Ga", 0.5, 0.8333, 0.4192], ["Ga", 0.5, 0.3333, 0.4192], ["Ga", 0.6667, 0.6667, 0.4192], ["Ga", 0.8333, 1.0, 0.4192], ["Ga", 0.6667, 0.1667, 0.4192], ["Ga", 0.8333, 0.5, 0.4192], ["Ga", 0.0, 0.8333, 0.4192], ["Ga", 1.0, 0.3333, 0.4192], ["N", 0.0, 0.5, 0.406], ["N", 0.1667, 0.8333, 0.406], ["N", 0.0, 0.0, 0.406], ["N", 0.1667, 0.3333, 0.406], ["N", 0.3333, 0.6667, 0.406], ["N", 0.3333, 0.1667, 0.406], ["N", 0.5, 0.5, 0.406], ["N", 0.6667, 0.8333, 0.406], ["N", 0.5, 0.0, 0.406], ["N", 0.6667, 0.3333, 0.406], ["N", 0.8333, 0.6667, 0.406], ["N", 0.8333, 0.1667, 0.406], ["Ga", 0.0, 0.5, 0.3655], ["Ga", 0.1667, 0.8333, 0.3655], ["Ga", 0.0, 0.0, 0.3655], ["Ga", 0.1667, 0.3333, 0.3655], ["Ga", 0.3333, 0.6667, 0.3655], ["Ga", 0.3333, 0.1667, 0.3655], ["Ga", 0.5, 0.5, 0.3655], ["Ga", 0.6667, 0.8333, 0.3655], ["Ga", 0.5, 0.0, 0.3655], ["Ga", 0.6667, 0.3333, 0.3655], ["Ga", 0.8333, 0.6667, 0.3655], ["Ga", 0.8333, 0.1667, 0.3655], ["N", 0.1667, 0.6667, 0.3522], ["N", 0.3333, 1.0, 0.3522], ["N", 0.1667, 0.1667, 0.3522], ["N", 0.3333, 0.5, 0.3522], ["N", 0.5, 0.8333, 0.3522], ["N", 0.5, 0.3333, 0.3522], ["N", 0.6667, 0.6667, 0.3522], ["N", 0.8333, 1.0, 0.3522], ["N", 0.6667, 0.1667, 0.3522], ["N", 0.8333, 0.5, 0.3522], ["N", 0.0, 0.8333, 0.3522], ["N", 1.0, 0.3333, 0.3522], ["H", 0.3333, 1.0, 0.3311], ["H", 0.1667, 0.1667, 0.3311], ["H", 0.3333, 0.5, 0.3311], ["H", 0.5, 0.8333, 0.3311], ["H", 0.6667, 0.6667, 0.3311], ["H", 0.6667, 0.1667, 0.3311], ["H", 0.8333, 0.5, 0.3311], ["H", 0.0, 0.8333, 0.3311], ["H", 1.0, 0.3333, 0.3311], ["Ga", 0.9952, 0.5002, 0.0005], ["Ga", 0.1655, 0.8324, 0.9983], ["Ga", 0.9964, 0.9974, 0.9982], ["Ga", 0.1688, 0.3386, 0.0056], ["Ga", 0.3193, 0.6584, 0.0003], ["Ga", 0.3345, 0.1678, 0.0019], ["Ga", 0.4928, 0.4912, 0.9971], ["Ga", 0.665, 0.8321, 0.0033], ["Ga", 0.4934, 0.001, 0.002], ["Ga", 0.6636, 0.3421, 0.9995], ["Ga", 0.8392, 0.6648, 0.9973], ["Ga", 0.8363, 0.1704, 0.9987], ["N", 0.16, 0.6661, 0.0139], ["N", 0.33, 0.9974, 0.0147], ["N", 0.1634, 0.1661, 0.0122], ["N", 0.3358, 0.5022, 0.0153], ["N", 0.4948, 0.8312, 0.0108], ["N", 0.4966, 0.3355, 0.0148], ["N", 0.6653, 0.6636, 0.0098], ["N", 0.8297, 0.0004, 0.0127], ["N", 0.6644, 0.1688, 0.0106], ["N", 0.8301, 0.5013, 0.0147], ["N", 0.0021, 0.8366, 0.0128], ["N", 0.0001, 0.3343, 0.0144], ["Ga", 0.165, 0.6667, 0.0536], ["Ga", 0.3318, 0.9988, 0.0544], ["Ga", 0.1662, 0.1654, 0.0538], ["Ga", 0.3351, 0.5009, 0.0547], ["Ga", 0.4984, 0.8325, 0.0538], ["Ga", 0.5001, 0.3344, 0.054], ["Ga", 0.6669, 0.664, 0.0527], ["Ga", 0.8345, 0.0012, 0.0536], ["Ga", 0.6671, 0.1685, 0.053], ["Ga", 0.8331, 0.5008, 0.0538], ["Ga", 0.0007, 0.8332, 0.0529], ["Ga", 0.9996, 0.3344, 0.0545], ["N", 0.0, 0.5, 0.067], ["N", 0.1667, 0.8333, 0.067], ["N", 0.0, 0.0, 0.067], ["N", 0.1667, 0.3333, 0.067], ["N", 0.3333, 0.6667, 0.067], ["N", 0.3333, 0.1667, 0.067], ["N", 0.5, 0.5, 0.067], ["N", 0.6667, 0.8333, 0.067], ["N", 0.5, 0.0, 0.067], ["N", 0.6667, 0.3333, 0.067], ["N", 0.8333, 0.6667, 0.067], ["N", 0.8333, 0.1667, 0.067], ["Ga", 0.0, 0.5, 0.1074], ["Ga", 0.1667, 0.8333, 0.1074], ["Ga", 0.0, 0.0, 0.1074], ["Ga", 0.1667, 0.3333, 0.1074], ["Ga", 0.3333, 0.6667, 0.1074], ["Ga", 0.3333, 0.1667, 0.1074], ["Ga", 0.5, 0.5, 0.1074], ["Ga", 0.6667, 0.8333, 0.1074], ["Ga", 0.5, 0.0, 0.1074], ["Ga", 0.6667, 0.3333, 0.1074], ["Ga", 0.8333, 0.6667, 0.1074], ["Ga", 0.8333, 0.1667, 0.1074], ["N", 0.1667, 0.6667, 0.1207], ["N", 0.3333, 1.0, 0.1207], ["N", 0.1667, 0.1667, 0.1207], ["N", 0.3333, 0.5, 0.1207], ["N", 0.5, 0.8333, 0.1207], ["N", 0.5, 0.3333, 0.1207], ["N", 0.6667, 0.6667, 0.1207], ["N", 0.8333, 1.0, 0.1207], ["N", 0.6667, 0.1667, 0.1207], ["N", 0.8333, 0.5, 0.1207], ["N", 0.0, 0.8333, 0.1207], ["N", 1.0, 0.3333, 0.1207], ["Ga", 0.1667, 0.6667, 0.1612], ["Ga", 0.3333, 1.0, 0.1612], ["Ga", 0.1667, 0.1667, 0.1612], ["Ga", 0.3333, 0.5, 0.1612], ["Ga", 0.5, 0.8333, 0.1612], ["Ga", 0.5, 0.3333, 0.1612], ["Ga", 0.6667, 0.6667, 0.1612], ["Ga", 0.8333, 1.0, 0.1612], ["Ga", 0.6667, 0.1667, 0.1612], ["Ga", 0.8333, 0.5, 0.1612], ["Ga", 0.0, 0.8333, 0.1612], ["Ga", 1.0, 0.3333, 0.1612], ["N", 0.0, 0.5, 0.1744], ["N", 0.1667, 0.8333, 0.1744], ["N", 0.0, 0.0, 0.1744], ["N", 0.1667, 0.3333, 0.1744], ["N", 0.3333, 0.6667, 0.1744], ["N", 0.3333, 0.1667, 0.1744], ["N", 0.5, 0.5, 0.1744], ["N", 0.6667, 0.8333, 0.1744], ["N", 0.5, 0.0, 0.1744], ["N", 0.6667, 0.3333, 0.1744], ["N", 0.8333, 0.6667, 0.1744], ["N", 0.8333, 0.1667, 0.1744], ["Ga", 0.0, 0.5, 0.2149], ["Ga", 0.1667, 0.8333, 0.2149], ["Ga", 0.0, 0.0, 0.2149], ["Ga", 0.1667, 0.3333, 0.2149], ["Ga", 0.3333, 0.6667, 0.2149], ["Ga", 0.3333, 0.1667, 0.2149], ["Ga", 0.5, 0.5, 0.2149], ["Ga", 0.6667, 0.8333, 0.2149], ["Ga", 0.5, 0.0, 0.2149], ["Ga", 0.6667, 0.3333, 0.2149], ["Ga", 0.8333, 0.6667, 0.2149], ["Ga", 0.8333, 0.1667, 0.2149], ["N", 0.1667, 0.6667, 0.2281], ["N", 0.3333, 1.0, 0.2281], ["N", 0.1667, 0.1667, 0.2281], ["N", 0.3333, 0.5, 0.2281], ["N", 0.5, 0.8333, 0.2281], ["N", 0.5, 0.3333, 0.2281], ["N", 0.6667, 0.6667, 0.2281], ["N", 0.8333, 1.0, 0.2281], ["N", 0.6667, 0.1667, 0.2281], ["N", 0.8333, 0.5, 0.2281], ["N", 0.0, 0.8333, 0.2281], ["N", 1.0, 0.3333, 0.2281], ["H", 0.3333, 1.0, 0.2492], ["H", 0.1667, 0.1667, 0.2492], ["H", 0.3333, 0.5, 0.2492], ["H", 0.5, 0.8333, 0.2492], ["H", 0.6667, 0.6667, 0.2492], ["H", 0.6667, 0.1667, 0.2492], ["H", 0.8333, 0.5, 0.2492], ["H", 0.0, 0.8333, 0.2492], ["H", 1.0, 0.3333, 0.2492], ["O", 0.2835, 0.4002, 0.7564], ["O", 0.1766, 0.335, 0.7032], ["Ge", 0.0491, 0.2721, 0.6381], ["O", 0.6926, 0.8278, 0.7004], ["Si", 0.9167, 0.8149, 0.8035], ["Si", 0.1414, 0.4427, 0.9015], ["O", 0.0111, 0.3788, 0.922], ["O", 0.3033, 0.9524, 0.8136], ["O", 0.3047, 0.5405, 0.8275], ["O", 0.9722, 0.9736, 0.6961], ["Si", 0.3311, 0.8032, 0.6768], ["Si", 0.1259, 0.1779, 0.901], ["O", 0.8009, 0.9894, 0.6602], ["Si", 0.3675, 0.5575, 0.9466], ["Si", 0.822, 0.9814, 0.6283], ["O", 0.742, 0.5271, 0.9174], ["Si", 0.2719, 0.6151, 0.8022], ["O", 0.9841, 0.9941, 0.9613], ["O", 0.0899, 0.2357, 0.7932], ["Si", 0.6612, 0.3806, 0.9338], ["O", 0.6944, 0.4152, 0.8196], ["O", 0.9506, 0.57, 0.6626], ["Si", 0.5735, 0.4415, 0.6516], ["O", 0.9668, 0.9773, 0.8103], ["O", 0.5799, 0.8762, 0.8989], ["Si", 0.4271, 0.9711, 0.7305], ["O", 0.5011, 0.9742, 0.6169], ["O", 0.6273, 0.5793, 0.6725], ["O", 0.6501, 0.4118, 0.9663], ["Si", 0.6665, 0.5372, 0.8081], ["Si", 0.1027, 0.0459, 0.6746], ["O", 0.2232, 0.2195, 0.9288], ["O", 0.2051, 0.123, 0.8801], ["Si", 0.5775, 0.8656, 0.932], ["O", 0.6411, 0.9563, 0.7937], ["O", 0.2334, 0.8381, 0.9639], ["O", 0.3355, 0.9722, 0.7568], ["Ge", 0.8853, 0.6825, 0.928], ["O", 0.4147, 0.4574, 0.9623], ["O", 0.0373, 0.7892, 0.815], ["O", 0.1514, 0.4963, 0.7831], ["Ge", 0.3542, 0.1772, 0.9336], ["O", 0.4751, 0.1143, 0.7119], ["Si", 0.6231, 0.656, 0.7012], ["O", 0.2069, 0.6407, 0.6745], ["O", 0.4502, 0.2004, 0.8511], ["O", 0.4746, 0.8192, 0.6625], ["O", 0.5405, 0.9347, 0.7445], ["O", 0.4764, 0.8641, 0.8467], ["O", 0.6603, 0.8687, 0.6175], ["O", 0.3442, 0.8419, 0.7092], ["O", 0.7354, 0.9442, 0.9442], ["O", 0.9228, 0.9373, 0.614], ["O", 0.5019, 0.4623, 0.624], ["Si", 0.132, 0.3545, 0.7702], ["Si", 0.5514, 0.8424, 0.7699], ["Ge", 0.5665, 0.2389, 0.8235], ["O", 0.0881, 0.1619, 0.6563], ["O", 0.6665, 0.5427, 0.7746], ["O", 0.9428, 0.4667, 0.9651], ["Si", 0.4964, 0.8367, 0.6293], ["O", 0.7009, 0.4176, 0.641], ["Ge", 0.6286, 0.9905, 0.828], ["O", 0.9961, 0.4478, 0.707], ["O", 0.1691, 0.8084, 0.6154], ["O", 0.3114, 0.0135, 0.9202], ["O", 0.9236, 0.4454, 0.6146], ["O", 0.2235, 0.1791, 0.8288], ["Si", 0.7277, 0.6871, 0.7571], ["O", 0.1995, 0.0731, 0.7808], ["O", 0.5371, 0.6696, 0.8659], ["Si", 0.4109, 0.2071, 0.698], ["O", 0.0015, 0.2871, 0.7493], ["O", 0.3115, 0.9183, 0.6601], ["O", 0.4816, 0.2997, 0.6702], ["O", 0.8812, 0.2021, 0.9626], ["Ge", 0.0044, 0.2947, 0.7137], ["O", 0.5121, 0.7071, 0.943], ["Si", 0.5778, 0.8315, 0.8673], ["O", 0.2465, 0.1069, 0.6915], ["Si", 0.1802, 0.8105, 0.8282], ["O", 0.1934, 0.6848, 0.8164], ["O", 0.7447, 0.2938, 0.9316], ["O", 0.1751, 0.3704, 0.6149], ["Si", 0.8644, 0.5272, 0.6336], ["O", 0.8831, 0.7896, 0.7702], ["O", 0.487, 0.9337, 0.9454], ["Ge", 0.4325, 0.5273, 0.8451], ["O", 0.8445, 0.8111, 0.9196], ["O", 0.2951, 0.0885, 0.6194], ["O", 0.6677, 0.1623, 0.8309], ["O", 0.9184, 0.7022, 0.9633], ["O", 0.0904, 0.9281, 0.6537], ["O", 0.7759, 0.695, 0.8189], ["Si", 0.047, 0.5143, 0.6761], ["O", 0.2632, 0.5825, 0.9662], ["Si", 0.1508, 0.7112, 0.8899], ["Si", 0.3285, 0.0442, 0.7855], ["O", 0.9669, 0.0718, 0.9102], ["O", 0.7237, 0.9427, 0.851], ["O", 0.5115, 0.2958, 0.9183], ["O", 0.391, 0.6897, 0.6154], ["O", 0.403, 0.7245, 0.783], ["O", 0.4783, 0.1843, 0.7917], ["O", 0.2811, 0.7759, 0.9117], ["O", 0.3757, 0.3817, 0.8656], ["O", 0.7189, 0.6408, 0.7251], ["Si", 0.3157, 0.2201, 0.8564], ["O", 0.6362, 0.765, 0.7605], ["O", 0.2917, 0.5064, 0.9171], ["O", 0.8599, 0.1278, 0.7057], ["O", 0.1358, 0.5597, 0.882], ["O", 0.0154, 0.3671, 0.6614], ["O", 0.3842, 0.1519, 0.9675], ["Si", 0.1172, 0.1145, 0.8035], ["O", 0.8635, 0.6539, 0.6176], ["O", 0.5121, 0.4967, 0.8174], ["O", 0.4226, 0.3175, 0.7215], ["O", 0.0184, 0.7003, 0.906], ["O", 0.8822, 0.1499, 0.6182], ["O", 0.4578, 0.5817, 0.7109], ["Ge", 0.3352, 0.4117, 0.7222], ["Si", 0.323, 0.8914, 0.9362], ["Si", 0.8949, 0.3339, 0.9455], ["O", 0.1775, 0.8032, 0.8617], ["Si", 0.2206, 0.9393, 0.6359], ["O", 0.1233, 0.3065, 0.8852], ["Si", 0.8862, 0.9579, 0.9346], ["Si", 0.8283, 0.9775, 0.6927]]}, "structure_after_r2scan": {"lattice_angstrom": [[9.567, 5.524, 0.0], [-9.567, 5.524, 0.0], [0.0, 0.0, 48.345]], "sites_fractional": [["Ga", 0.9952, 0.4955, 0.5801], ["Ga", 0.1675, 0.8275, 0.5793], ["Ga", 0.9959, 0.9923, 0.5794], ["Ga", 0.1712, 0.3343, 0.5784], ["Ga", 0.3364, 0.6634, 0.5801], ["Ga", 0.3276, 0.1513, 0.5837], ["Ga", 0.5008, 0.4946, 0.5868], ["Ga", 0.6638, 0.8316, 0.5779], ["Ga", 0.4982, 0.9953, 0.5799], ["Ga", 0.6696, 0.3345, 0.5761], ["Ga", 0.8384, 0.6686, 0.5814], ["Ga", 0.8417, 0.1694, 0.5793], ["N", 0.1659, 0.6581, 0.5673], ["N", 0.3348, 0.9959, 0.5662], ["N", 0.1662, 0.1615, 0.5684], ["N", 0.3426, 0.4988, 0.5676], ["N", 0.5004, 0.8322, 0.5652], ["N", 0.4956, 0.3259, 0.57], ["N", 0.6656, 0.6626, 0.5697], ["N", 0.8311, 0.9993, 0.5659], ["N", 0.6707, 0.1664, 0.5685], ["N", 0.8315, 0.5008, 0.5653], ["N", 0.0019, 0.831, 0.5662], ["N", 0.0022, 0.3333, 0.5661], ["Ga", 0.1669, 0.6655, 0.527], ["Ga", 0.3334, 0.9999, 0.5267], ["Ga", 0.1669, 0.1655, 0.5274], ["Ga", 0.336, 0.5008, 0.5273], ["Ga", 0.4997, 0.8332, 0.5259], ["Ga", 0.4973, 0.3326, 0.5279], ["Ga", 0.6659, 0.6647, 0.528], ["Ga", 0.8331, 0.9999, 0.526], ["Ga", 0.667, 0.1656, 0.5266], ["Ga", 0.8341, 0.5014, 0.5258], ["Ga", 0.0002, 0.8328, 0.5265], ["Ga", 0.0004, 0.3339, 0.5262], ["N", 0.0, 0.5, 0.5134], ["N", 0.1667, 0.8333, 0.5134], ["N", 0.0, 0.0, 0.5134], ["N", 0.1667, 0.3333, 0.5134], ["N", 0.3333, 0.6667, 0.5134], ["N", 0.3333, 0.1667, 0.5134], ["N", 0.5, 0.5, 0.5134], ["N", 0.6667, 0.8333, 0.5134], ["N", 0.5, 0.0, 0.5134], ["N", 0.6667, 0.3333, 0.5134], ["N", 0.8333, 0.6667, 0.5134], ["N", 0.8333, 0.1667, 0.5134], ["Ga", 0.0, 0.5, 0.4729], ["Ga", 0.1667, 0.8333, 0.4729], ["Ga", 0.0, 0.0, 0.4729], ["Ga", 0.1667, 0.3333, 0.4729], ["Ga", 0.3333, 0.6667, 0.4729], ["Ga", 0.3333, 0.1667, 0.4729], ["Ga", 0.5, 0.5, 0.4729], ["Ga", 0.6667, 0.8333, 0.4729], ["Ga", 0.5, 0.0, 0.4729], ["Ga", 0.6667, 0.3333, 0.4729], ["Ga", 0.8333, 0.6667, 0.4729], ["Ga", 0.8333, 0.1667, 0.4729], ["N", 0.1667, 0.6667, 0.4597], ["N", 0.3333, 1.0, 0.4597], ["N", 0.1667, 0.1667, 0.4597], ["N", 0.3333, 0.5, 0.4597], ["N", 0.5, 0.8333, 0.4597], ["N", 0.5, 0.3333, 0.4597], ["N", 0.6667, 0.6667, 0.4597], ["N", 0.8333, 1.0, 0.4597], ["N", 0.6667, 0.1667, 0.4597], ["N", 0.8333, 0.5, 0.4597], ["N", 0.0, 0.8333, 0.4597], ["N", 1.0, 0.3333, 0.4597], ["Ga", 0.1667, 0.6667, 0.4192], ["Ga", 0.3333, 1.0, 0.4192], ["Ga", 0.1667, 0.1667, 0.4192], ["Ga", 0.3333, 0.5, 0.4192], ["Ga", 0.5, 0.8333, 0.4192], ["Ga", 0.5, 0.3333, 0.4192], ["Ga", 0.6667, 0.6667, 0.4192], ["Ga", 0.8333, 1.0, 0.4192], ["Ga", 0.6667, 0.1667, 0.4192], ["Ga", 0.8333, 0.5, 0.4192], ["Ga", 0.0, 0.8333, 0.4192], ["Ga", 1.0, 0.3333, 0.4192], ["N", 0.0, 0.5, 0.406], ["N", 0.1667, 0.8333, 0.406], ["N", 0.0, 0.0, 0.406], ["N", 0.1667, 0.3333, 0.406], ["N", 0.3333, 0.6667, 0.406], ["N", 0.3333, 0.1667, 0.406], ["N", 0.5, 0.5, 0.406], ["N", 0.6667, 0.8333, 0.406], ["N", 0.5, 0.0, 0.406], ["N", 0.6667, 0.3333, 0.406], ["N", 0.8333, 0.6667, 0.406], ["N", 0.8333, 0.1667, 0.406], ["Ga", 0.0, 0.5, 0.3655], ["Ga", 0.1667, 0.8333, 0.3655], ["Ga", 0.0, 0.0, 0.3655], ["Ga", 0.1667, 0.3333, 0.3655], ["Ga", 0.3333, 0.6667, 0.3655], ["Ga", 0.3333, 0.1667, 0.3655], ["Ga", 0.5, 0.5, 0.3655], ["Ga", 0.6667, 0.8333, 0.3655], ["Ga", 0.5, 0.0, 0.3655], ["Ga", 0.6667, 0.3333, 0.3655], ["Ga", 0.8333, 0.6667, 0.3655], ["Ga", 0.8333, 0.1667, 0.3655], ["N", 0.1667, 0.6667, 0.3522], ["N", 0.3333, 1.0, 0.3522], ["N", 0.1667, 0.1667, 0.3522], ["N", 0.3333, 0.5, 0.3522], ["N", 0.5, 0.8333, 0.3522], ["N", 0.5, 0.3333, 0.3522], ["N", 0.6667, 0.6667, 0.3522], ["N", 0.8333, 1.0, 0.3522], ["N", 0.6667, 0.1667, 0.3522], ["N", 0.8333, 0.5, 0.3522], ["N", 0.0, 0.8333, 0.3522], ["N", 1.0, 0.3333, 0.3522], ["H", 0.3333, 1.0, 0.3311], ["H", 0.1667, 0.1667, 0.3311], ["H", 0.3333, 0.5, 0.3311], ["H", 0.5, 0.8333, 0.3311], ["H", 0.6667, 0.6667, 0.3311], ["H", 0.6667, 0.1667, 0.3311], ["H", 0.8333, 0.5, 0.3311], ["H", 0.0, 0.8333, 0.3311], ["H", 1.0, 0.3333, 0.3311], ["Ga", 0.9974, 0.5015, 0.0007], ["Ga", 0.1663, 0.8336, 0.9982], ["Ga", 0.9987, 0.9987, 0.999], ["Ga", 0.1716, 0.3408, 0.005], ["Ga", 0.3222, 0.661, 0.0007], ["Ga", 0.3372, 0.1692, 0.002], ["Ga", 0.4958, 0.4937, 0.9971], ["Ga", 0.6673, 0.8353, 0.0023], ["Ga", 0.4942, 0.0021, 0.9996], ["Ga", 0.6648, 0.3448, 0.9995], ["Ga", 0.8408, 0.6652, 0.9973], ["Ga", 0.8387, 0.1726, 0.9984], ["N", 0.1621, 0.6683, 0.0139], ["N", 0.3325, 0.9991, 0.0144], ["N", 0.1664, 0.1684, 0.0123], ["N", 0.338, 0.5041, 0.0153], ["N", 0.4974, 0.8342, 0.0109], ["N", 0.4987, 0.3379, 0.015], ["N", 0.6679, 0.6668, 0.0097], ["N", 0.8318, 0.0027, 0.0126], ["N", 0.6657, 0.1702, 0.01], ["N", 0.8326, 0.5026, 0.0148], ["N", 0.0034, 0.8375, 0.0132], ["N", 0.0027, 0.3358, 0.0144], ["Ga", 0.1651, 0.6671, 0.0536], ["Ga", 0.3325, 0.9989, 0.054], ["Ga", 0.1666, 0.166, 0.0537], ["Ga", 0.3352, 0.501, 0.0546], ["Ga", 0.4988, 0.8335, 0.0534], ["Ga", 0.5003, 0.3348, 0.054], ["Ga", 0.6673, 0.6648, 0.0524], ["Ga", 0.8343, 0.0014, 0.0535], ["Ga", 0.6665, 0.1681, 0.0524], ["Ga", 0.8333, 0.5009, 0.0539], ["Ga", 0.001, 0.8333, 0.053], ["Ga", 0.9999, 0.3344, 0.0543], ["N", 0.0, 0.5, 0.067], ["N", 0.1667, 0.8333, 0.067], ["N", 0.0, 0.0, 0.067], ["N", 0.1667, 0.3333, 0.067], ["N", 0.3333, 0.6667, 0.067], ["N", 0.3333, 0.1667, 0.067], ["N", 0.5, 0.5, 0.067], ["N", 0.6667, 0.8333, 0.067], ["N", 0.5, 0.0, 0.067], ["N", 0.6667, 0.3333, 0.067], ["N", 0.8333, 0.6667, 0.067], ["N", 0.8333, 0.1667, 0.067], ["Ga", 0.0, 0.5, 0.1074], ["Ga", 0.1667, 0.8333, 0.1074], ["Ga", 0.0, 0.0, 0.1074], ["Ga", 0.1667, 0.3333, 0.1074], ["Ga", 0.3333, 0.6667, 0.1074], ["Ga", 0.3333, 0.1667, 0.1074], ["Ga", 0.5, 0.5, 0.1074], ["Ga", 0.6667, 0.8333, 0.1074], ["Ga", 0.5, 0.0, 0.1074], ["Ga", 0.6667, 0.3333, 0.1074], ["Ga", 0.8333, 0.6667, 0.1074], ["Ga", 0.8333, 0.1667, 0.1074], ["N", 0.1667, 0.6667, 0.1207], ["N", 0.3333, 1.0, 0.1207], ["N", 0.1667, 0.1667, 0.1207], ["N", 0.3333, 0.5, 0.1207], ["N", 0.5, 0.8333, 0.1207], ["N", 0.5, 0.3333, 0.1207], ["N", 0.6667, 0.6667, 0.1207], ["N", 0.8333, 1.0, 0.1207], ["N", 0.6667, 0.1667, 0.1207], ["N", 0.8333, 0.5, 0.1207], ["N", 0.0, 0.8333, 0.1207], ["N", 1.0, 0.3333, 0.1207], ["Ga", 0.1667, 0.6667, 0.1612], ["Ga", 0.3333, 1.0, 0.1612], ["Ga", 0.1667, 0.1667, 0.1612], ["Ga", 0.3333, 0.5, 0.1612], ["Ga", 0.5, 0.8333, 0.1612], ["Ga", 0.5, 0.3333, 0.1612], ["Ga", 0.6667, 0.6667, 0.1612], ["Ga", 0.8333, 1.0, 0.1612], ["Ga", 0.6667, 0.1667, 0.1612], ["Ga", 0.8333, 0.5, 0.1612], ["Ga", 0.0, 0.8333, 0.1612], ["Ga", 1.0, 0.3333, 0.1612], ["N", 0.0, 0.5, 0.1744], ["N", 0.1667, 0.8333, 0.1744], ["N", 0.0, 0.0, 0.1744], ["N", 0.1667, 0.3333, 0.1744], ["N", 0.3333, 0.6667, 0.1744], ["N", 0.3333, 0.1667, 0.1744], ["N", 0.5, 0.5, 0.1744], ["N", 0.6667, 0.8333, 0.1744], ["N", 0.5, 0.0, 0.1744], ["N", 0.6667, 0.3333, 0.1744], ["N", 0.8333, 0.6667, 0.1744], ["N", 0.8333, 0.1667, 0.1744], ["Ga", 0.0, 0.5, 0.2149], ["Ga", 0.1667, 0.8333, 0.2149], ["Ga", 0.0, 0.0, 0.2149], ["Ga", 0.1667, 0.3333, 0.2149], ["Ga", 0.3333, 0.6667, 0.2149], ["Ga", 0.3333, 0.1667, 0.2149], ["Ga", 0.5, 0.5, 0.2149], ["Ga", 0.6667, 0.8333, 0.2149], ["Ga", 0.5, 0.0, 0.2149], ["Ga", 0.6667, 0.3333, 0.2149], ["Ga", 0.8333, 0.6667, 0.2149], ["Ga", 0.8333, 0.1667, 0.2149], ["N", 0.1667, 0.6667, 0.2281], ["N", 0.3333, 1.0, 0.2281], ["N", 0.1667, 0.1667, 0.2281], ["N", 0.3333, 0.5, 0.2281], ["N", 0.5, 0.8333, 0.2281], ["N", 0.5, 0.3333, 0.2281], ["N", 0.6667, 0.6667, 0.2281], ["N", 0.8333, 1.0, 0.2281], ["N", 0.6667, 0.1667, 0.2281], ["N", 0.8333, 0.5, 0.2281], ["N", 0.0, 0.8333, 0.2281], ["N", 1.0, 0.3333, 0.2281], ["H", 0.3333, 1.0, 0.2492], ["H", 0.1667, 0.1667, 0.2492], ["H", 0.3333, 0.5, 0.2492], ["H", 0.5, 0.8333, 0.2492], ["H", 0.6667, 0.6667, 0.2492], ["H", 0.6667, 0.1667, 0.2492], ["H", 0.8333, 0.5, 0.2492], ["H", 0.0, 0.8333, 0.2492], ["H", 1.0, 0.3333, 0.2492], ["O", 0.2899, 0.4111, 0.7575], ["O", 0.1823, 0.3453, 0.7042], ["Ge", 0.0543, 0.2767, 0.6387], ["O", 0.6956, 0.8369, 0.7009], ["Si", 0.92, 0.8275, 0.8043], ["Si", 0.1431, 0.4496, 0.9018], ["O", 0.0083, 0.3868, 0.9212], ["O", 0.3089, 0.9671, 0.8142], ["O", 0.3074, 0.5582, 0.8294], ["O", 0.9759, 0.9788, 0.6968], ["Si", 0.3379, 0.8118, 0.678], ["Si", 0.1317, 0.1855, 0.9025], ["O", 0.8073, 0.9966, 0.6608], ["Si", 0.3693, 0.5623, 0.947], ["Si", 0.8257, 0.9868, 0.629], ["O", 0.7602, 0.5339, 0.9176], ["Si", 0.2774, 0.6293, 0.803], ["O", 0.9928, 0.9982, 0.9621], ["O", 0.1002, 0.2534, 0.7953], ["Si", 0.6687, 0.3916, 0.9348], ["O", 0.6947, 0.4299, 0.8212], ["O", 0.9592, 0.5783, 0.6623], ["Si", 0.5774, 0.4497, 0.6527], ["O", 0.9669, 0.9899, 0.81], ["O", 0.5925, 0.8896, 0.9009], ["Si", 0.4345, 0.9834, 0.7317], ["O", 0.5027, 0.9766, 0.6171], ["O", 0.6307, 0.5882, 0.6732], ["O", 0.6588, 0.4284, 0.9672], ["Si", 0.668, 0.551, 0.8088], ["Si", 0.108, 0.0522, 0.6757], ["O", 0.2266, 0.2248, 0.9307], ["O", 0.2175, 0.136, 0.8823], ["Si", 0.5846, 0.8719, 0.9337], ["O", 0.6507, 0.9647, 0.7958], ["O", 0.2412, 0.85, 0.964], ["O", 0.3407, 0.9864, 0.7574], ["Ge", 0.8984, 0.6914, 0.9287], ["O", 0.4153, 0.4611, 0.9626], ["O", 0.0405, 0.8054, 0.8174], ["O", 0.1595, 0.5104, 0.7836], ["Ge", 0.3635, 0.1893, 0.9341], ["O", 0.4822, 0.1254, 0.7128], ["Si", 0.6277, 0.6653, 0.702], ["O", 0.2129, 0.6497, 0.6761], ["O", 0.4544, 0.2128, 0.8517], ["O", 0.479, 0.8248, 0.6631], ["O", 0.5473, 0.9494, 0.7467], ["O", 0.4845, 0.879, 0.8486], ["O", 0.6637, 0.8735, 0.6181], ["O", 0.3554, 0.8539, 0.7102], ["O", 0.7409, 0.9437, 0.947], ["O", 0.9274, 0.9438, 0.6147], ["O", 0.5092, 0.4693, 0.6243], ["Si", 0.1394, 0.3674, 0.7715], ["Si", 0.5602, 0.8552, 0.7715], ["Ge", 0.5707, 0.2524, 0.8242], ["O", 0.0943, 0.1698, 0.6577], ["O", 0.6692, 0.5544, 0.7753], ["O", 0.947, 0.4708, 0.9653], ["Si", 0.4993, 0.8404, 0.6299], ["O", 0.7051, 0.424, 0.6432], ["Ge", 0.6365, 0.005, 0.8297], ["O", 0.9982, 0.4523, 0.707], ["O", 0.1732, 0.8147, 0.6161], ["O", 0.3297, 0.0288, 0.9206], ["O", 0.9197, 0.4459, 0.6146], ["O", 0.2184, 0.1792, 0.8311], ["Si", 0.7341, 0.6988, 0.7578], ["O", 0.2038, 0.0873, 0.7818], ["O", 0.5417, 0.6825, 0.8674], ["Si", 0.4153, 0.2162, 0.6993], ["O", 0.0085, 0.2971, 0.7505], ["O", 0.3168, 0.925, 0.6609], ["O", 0.4821, 0.3087, 0.6713], ["O", 0.8893, 0.208, 0.9625], ["Ge", 0.0104, 0.3029, 0.7149], ["O", 0.5147, 0.7123, 0.9442], ["Si", 0.5861, 0.8457, 0.8689], ["O", 0.2506, 0.1133, 0.6931], ["Si", 0.186, 0.8252, 0.8287], ["O", 0.1962, 0.7005, 0.8154], ["O", 0.7415, 0.2941, 0.9338], ["O", 0.1789, 0.3697, 0.615], ["Si", 0.8663, 0.5309, 0.6342], ["O", 0.8899, 0.7985, 0.771], ["O", 0.4958, 0.9416, 0.948], ["Ge", 0.4364, 0.5423, 0.8459], ["O", 0.85, 0.8152, 0.9209], ["O", 0.3014, 0.094, 0.6198], ["O", 0.6719, 0.1757, 0.8313], ["O", 0.9291, 0.708, 0.964], ["O", 0.0971, 0.9366, 0.6544], ["O", 0.7777, 0.7089, 0.8194], ["Si", 0.0532, 0.5219, 0.6766], ["O", 0.2655, 0.5879, 0.9666], ["Si", 0.1643, 0.7246, 0.8903], ["Si", 0.3333, 0.0591, 0.786], ["O", 0.9723, 0.0774, 0.9117], ["O", 0.7321, 0.959, 0.853], ["O", 0.5186, 0.3149, 0.9193], ["O", 0.3939, 0.6934, 0.6159], ["O", 0.4122, 0.7373, 0.7846], ["O", 0.4822, 0.1997, 0.7924], ["O", 0.2964, 0.79, 0.912], ["O", 0.3776, 0.3936, 0.8656], ["O", 0.7262, 0.653, 0.7258], ["Si", 0.3198, 0.2314, 0.8573], ["O", 0.645, 0.7794, 0.7611], ["O", 0.2923, 0.5116, 0.9177], ["O", 0.8672, 0.1362, 0.7063], ["O", 0.1442, 0.5711, 0.8827], ["O", 0.0255, 0.3786, 0.661], ["O", 0.3982, 0.1648, 0.9679], ["Si", 0.1196, 0.1259, 0.8046], ["O", 0.8642, 0.6561, 0.6178], ["O", 0.5136, 0.5141, 0.8175], ["O", 0.4265, 0.3256, 0.7229], ["O", 0.0362, 0.7186, 0.9074], ["O", 0.8855, 0.1548, 0.6188], ["O", 0.4635, 0.5905, 0.7121], ["Ge", 0.3402, 0.4209, 0.7233], ["Si", 0.334, 0.9031, 0.9367], ["Si", 0.8968, 0.3378, 0.9456], ["O", 0.1894, 0.8158, 0.8622], ["Si", 0.2264, 0.9459, 0.6366], ["O", 0.1259, 0.3117, 0.8864], ["Si", 0.8929, 0.9625, 0.9358], ["Si", 0.8335, 0.9852, 0.6934]]}, "definitions": "The barrier for holes is the channel's valence edge less the insulator's, and that for electrons is the insulator's conduction edge less the channel's. By our own rule, the glass's valence edge passes over one filled level for every 20 anions, which in oxides usually puts it 0.2 to 0.7 eV under the highest, and with nitrogen can put it further. Its conduction edge passes over up to as many empty levels that are spread over fewer than ten atoms.", "run_times": ["r²SCAN and HSE06 on the channel's crystal (4 atoms): 11 s on 16 vCPUs (Intel Xeon).", "melt, quench and vibrations of the glass with PET-MAD, 6 runs (120 atoms): 2,476 to 2,564 s each on 4 vCPUs (AMD EPYC).", "r²SCAN relaxation of the glass in the DFT code, 5 runs (120 atoms): 98 to 581 s each on 16 vCPUs (AMD EPYC, Intel Xeon).", "levels of the glass in the DFT code, once with HSE06 and twice with dielectric-dependent PBE0, 5 runs (120 atoms): 268 to 457 s each on 16 vCPUs (AMD EPYC, Intel Xeon).", "r²SCAN relaxation of the glass in the DFT code, with no result: 325 s on 16 vCPUs (AMD EPYC).", "melt and quench of the insulator on the channel with PET-MAD, 10 runs (297 atoms): 1,249 to 1,980 s each on 16 vCPUs (AMD EPYC).", "r²SCAN relaxation of the stack in the DFT code, 10 runs (387 atoms): 276 to 650 s each on 16 vCPUs (AMD EPYC, Intel Xeon)."]}